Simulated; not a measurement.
{"formula": "Sr4SbPO", "space_group": "I4mm", "property": "Seebeck coefficient against doping and temperature", "of": {"carriers": "holes"}, "method": {"name": "Boltzmann equation at a constant relaxation time, on HSE06's bands with spin–orbit coupling, as our own script fitted them to its levels and r²SCAN's", "program": "The DFT code and BoltzTraP2 26.3.1", "known_error": "In our only tests with gaps over 1 eV in r²SCAN, on three oxides and TiCoSb, whose gaps reach 2.2 eV, it fell short of all 14 measured coefficients, typically by a third. Our checks add no k-points between the lines that a note describes, so a value can occasionally be off by several times what they show, above all where many bands cross near an edge, as in a supercell."}, "notes": ["Each mass is that of one parabolic band with as many holes and the same conductivity or Seebeck coefficient.", "While one sign of carrier conducts, the coefficient depends on how the relaxation time changes with energy, and not on its length. The second set of values has scattering in proportion to the density of states, which in doped crystals missed measurements by more, nearly always falling short, and sometimes had the wrong sign.", "The highest power factor is sought among the dopings of 10¹⁷ to 10²¹ per cm³ that give the coefficient the carriers' own sign, and leave the Fermi level within 0.5 eV of the gap.", "Doping only moves the Fermi level in the static crystal's bands, which is crude at 10²¹ per cm³. Phonon drag and polarons are left out, and whether the crystal can be so doped or so heated isn't calculated.", "The remaining notes are on the crystal's structure and ground state.", "The gap in r²SCAN+rVV10 is typically 20 to 30% too narrow, by our tests.", "With spin–orbit coupling a gap in r²SCAN+rVV10 is usually too narrow, so it needn't be nearer the real one than the gap without."], "caution": "Some of these results are doubtful; see the notes after them.", "values": {"net_doping_per_cm3": [1e+18, 1e+19, 1e+20, 1e+21], "seebeck_coefficient_microvolt_per_K": {"300 K": [475, 279, 102, 37], "600 K": [565, 368, 183, 69], "900 K": [629, 432, 242, 99]}, "seebeck_coefficient_with_scattering_by_density_of_states_microvolt_per_K": {"300 K": [434, 240, 66, 2], "600 K": [511, 314, 124, 6], "900 K": [561, 364, 171, 21]}, "seebeck_coefficient_by_axis_microvolt_per_K": {"a": {"300 K": [475, 279, 102, 36], "600 K": [564, 367, 182, 68], "900 K": [628, 430, 241, 98]}, "c": {"300 K": [null, null, null, 44], "600 K": [642, 446, 268, 92], "900 K": [710, 512, 318, 134]}}, "conductivity_over_relaxation_time_1e18_per_ohm_m_s": {"300 K": [0.056, 0.56, 4.7, 28], "600 K": [0.045, 0.45, 4.0, 26], "900 K": [0.036, 0.36, 3.4, 23]}, "conductivity_over_relaxation_time_by_axis_1e18_per_ohm_m_s": {"a": {"300 K": [0.084, 0.83, 7.1, 40], "600 K": [0.067, 0.66, 6.0, 38], "900 K": [0.054, 0.53, 5.0, 34]}, "c": {"300 K": [null, null, null, 2.4], "600 K": [0.0014, 0.014, 0.15, 2.2], "900 K": [0.0017, 0.017, 0.18, 2.0]}}, "undoped_seebeck_coefficient_microvolt_per_K": {"900 K": -330}, "undoped_seebeck_coefficient_with_scattering_by_density_of_states_microvolt_per_K": {"900 K": -785}, "undoped_seebeck_coefficient_by_axis_microvolt_per_K": {"a": {"900 K": -282}, "c": {"900 K": -896}}, "undoped_conductivity_over_relaxation_time_1e18_per_ohm_m_s": {"900 K": 0.00019}, "undoped_conductivity_over_relaxation_time_by_axis_1e18_per_ohm_m_s": {"a": {"900 K": 0.00026}, "c": {"900 K": 4.4e-05}}, "undoped_carriers_of_each_sign_per_cm3": {"900 K": 1700000000000000.0}, "fermi_level_below_the_valence_band_top_eV": {"300 K": [-0.08, -0.02, 0.07, 0.3], "600 K": [-0.22, -0.1, 0.04, 0.28], "900 K": [-0.39, -0.21, -0.02, 0.25]}, "conductivity_mass_in_electron_masses": {"300 K": [0.5, 0.51, 0.59, 1.0], "600 K": [0.63, 0.63, 0.7, 1.1], "900 K": [0.77, 0.78, 0.83, 1.2]}, "seebeck_mass_in_electron_masses": {"300 K": [0.87, 0.86, 0.8, 1.2], "600 K": [0.87, 0.87, 0.89, 1.2], "900 K": [0.96, 0.96, 0.99, 1.2]}, "highest_power_factor_over_relaxation_time_1e10_W_per_m_K2_s": {"300 K": 5.8, "600 K": 14, "900 K": 25}, "doping_at_that_power_factor_per_cm3": {"300 K": 4e+19, "600 K": 2e+20, "900 K": 5e+20}, "seebeck_coefficient_at_that_power_factor_microvolt_per_K": {"300 K": 167, "600 K": 132, "900 K": 139}, "gap_of_these_bands_eV": 1.65}, "structure": {"cell": {"a": 4.847, "c": 16.954}, "sites": [["Sr", "2a", 0, 0, 0], ["Sr", "2a", 0, 0, 0.3536], ["Sr", "4b", 0, 0.5, 0.1599], ["Sb", "2a", 0, 0, 0.8045], ["P", "2a", 0, 0, 0.5336], ["O", "2a", 0, 0, 0.1452]], "relaxed_in": "r²SCAN+rVV10", "starting_structure": "a calculated one from the Open Quantum Materials Database"}, "ground_state": {"method": "r²SCAN+rVV10", "program": "dft", "energy_above_hull_meV_per_atom": 2, "magnetic_order": "none"}, "notes_on_the_results": {"notes": ["The bands are r²SCAN's, corrected by a fit to HSE06's own levels at 50 k-points. Near the edges the fit misses a point that is left out of it by about 4 meV, on average.", "The bands have a gap of 1.65 eV, against a gap of 1.40 eV in r²SCAN with spin–orbit coupling.", "Within 0.3 eV of their top, the valence bands have maxima at Γ (one valley) and at Γ (one valley, 0.16 eV lower).", "The sums count the calculated bands' states within 1.2 eV of the band edges, with BoltzTraP2's limit on the Fermi function's argument (fd._FD_XMAX) set to 60. For the second set, our script finds the mean squared velocity at each energy in bins of 0.005 meV, on up to eight randomly shifted k-meshes.", "BoltzTraP2 interpolated the bands from 178 k-points that symmetry leaves distinct, and misses further points near the edges by about 1 meV. The crystal's lattice planes lie up to 8.5 Å apart, so each k-point near a band edge was put on a line of 12 across the zone, at right angles to those planes. As a check, the sums were repeated with lines of half as many, and with a Fourier series that is smoother from one line to the next, each time with other random shifts. That changes the given tables of Seebeck coefficients and conductivities by 3% or less, with a coefficient's size taken as at least 86 μV/K and at most 500. The values along an axis are null wherever it conducts under 2% as well as the best, since the fit's errors of a few meV can exceed the bands' own dispersion along it.", "The undoped values hang on the gap, and the coefficient above all on the assumption that electrons and holes have the same relaxation time. At 900 K they hold only for a perfect crystal, since a real one's defects can outnumber so few carriers. At 300 and 600 K so few carriers cross the gap that they aren't given.", "The values without an axis are for grains of all orientations side by side. It can conduct under 5% as well along c as it does at best, so the coefficient there is of little use."]}, "run_times": {"this_property": ["r²SCAN single point, 2 runs (7 atoms): 10 s (75 k-points) and 12 s (243 k-points) on 4 vCPUs (AMD EPYC).", "r²SCAN single point with band energies, 2 runs (7 atoms, 75 k-points): 9 s (bands at 6 k-points) and 13 s (bands at 39 k-points) on 4 vCPUs (AMD EPYC).", "r²SCAN+SOC single point with band energies, 3 runs (7 atoms, 75 k-points): from 12 s (bands at 40 k-points) to 31 s (bands at 55 k-points) on 16 vCPUs, summing to 72 s.", "r²SCAN+SOC single point with band energies (7 atoms, 75 k-points, bands at 8 k-points): 32 s on 4 vCPUs (Intel Xeon).", "Gaussian-process model of a hybrid's correction to the bands, 3 runs: 1 to 2 s each on 4 vCPUs (AMD EPYC), summing to 4 s.", "HSE06+SOC single point with band energies, 2 runs (7 atoms, 32 k-points, light settings): 80 s (bands at 19 k-points) and 91 s (bands at 23 k-points) on 16 vCPUs (AMD EPYC).", "r²SCAN+SOC single point with band energies (7 atoms, 75 k-points, bands at 88 k-points): 91 s on 16 vCPUs (Intel Xeon).", "BoltzTraP2, band interpolation and Boltzmann transport, 3 runs (7 atoms, 20 bands): from 50 s to 61 s (both of those: 178 irreducible k-points) on 4 vCPUs (Intel Xeon), summing to 2.7 min.", "BoltzTraP2, band interpolation and search for valleys (7 atoms, 20 bands, 96 irreducible k-points): 5 s on 4 vCPUs (Intel Xeon).", "Together these used 1.8 vCPU-hours."]}}